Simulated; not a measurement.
{"formula": "RhPdPt", "space_group": "Pmmn", "property": "electric field gradients and quadrupole couplings", "method": {"name": "r²SCAN", "program": "our DFT code", "known_error": "These runs use's own PAW data, which differ from the ground state's."}, "notes": ["The gradients are for atoms at rest. Vzz is the tensor's principal value of largest size. A coupling is the size of eQVzz/h, for the isotope's tabulated quadrupole moment Q (Stone, IAEA, INDC(NDS)-0833, 2021).", "Spin–orbit coupling is left out, which can move the gradients at and beside Pt. In our tests it moved some heavy elements' by next to nothing, and Bi's in Bi₂Se₃ by over half.", "We haven't compared a gradient at Pt with measurement, so the known error doesn't cover it."], "caution": "Some of these results are doubtful; see the notes after them.", "values": {"sites": {"Rh": {"Vzz_1e21_V_per_m2": -1.54, "asymmetry": 0.57}, "Pd": {"Vzz_1e21_V_per_m2": 0.82, "asymmetry": 0.78, "isotope": "105Pd", "quadrupole_coupling_size_MHz": 13.1, "highest_NQR_line_MHz": 3.59}, "Pt": {"Vzz_1e21_V_per_m2": 1.37, "asymmetry": 0.05, "Vzz_axis": "along b"}}}, "structure": {"origin_choice": 2, "cell": {"a": 2.735, "b": 3.876, "c": 8.269}, "sites": [["Rh", "2a", 0.25, 0.25, 0.0791], ["Pd", "2a", 0.25, 0.25, 0.4148], ["Pt", "2a", 0.25, 0.25, 0.7551]], "relaxed_in": "r²SCAN", "starting_structure": "a calculated one from the Alexandria database"}, "ground_state": {"method": "r²SCAN", "program": "our DFT code", "energy_above_hull_meV_per_atom": 12, "magnetic_order": "none"}, "notes_on_the_results": {"notes": ["By Löwdin's projections in our DFT code, Pt's d orbitals hold 8.90 electrons, and dxy + dx²−y² − (dxz + dyz)/2 − dz² is −0.02, with z along the axis of Vzz. These counts move charge from anions to cations, so they compare only between sites with like neighbours, and to about 0.03 electron. A positive imbalance makes Vzz more positive, but uneven p orbitals, which aren't counted, often outweigh it.", "The gradient at Pd and Pt is what is left of large parts that cancel. In our repeats of gradients over 0.3 × 10²¹ V/m² that passed our other checks, our DFT code's and VASP's sizes differed by over a quarter at 3 of 36 sites of Pd.", "At Rh and Pd, a coarser mesh of k-points may change the gradient by up to a quarter, or by 0.04 × 10²¹ V/m² where it is small."]}, "run_times": {"this_property": ["Our DFT code, r²SCAN single point with electric field gradients (6 atoms, 4,410 k-points): 60 s on 4 vCPUs (Intel Xeon).", "Our DFT code, r²SCAN single point with electric field gradients on a coarser k-mesh as a check (6 atoms, 2,040 k-points): 46 s on 4 vCPUs (Intel Xeon).", "Our DFT code, r²SCAN single point (6 atoms, 936 k-points): 19 s on 4 vCPUs (AMD EPYC).", "Together these used 8.3 vCPU-minutes."]}}